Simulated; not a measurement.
{"formula": "CsEuAsS3", "space_group": "P2_1/c", "property": "Mössbauer parameters", "of": {"nucleus": "151Eu"}, "method": {"name": "r²SCAN+rVV10", "program": "dft", "known_error": "In our tests its isomer shifts missed 26 measured ones by 1.3 mm/s on average, of a range of 14."}, "notes": ["The parameters are for atoms at rest. Velocities are for the γ ray of 21.54 keV. The coupling is eQVzz, for the ground level's tabulated quadrupole moment Q of +903 mb (Stone, IAEA, INDC(NDS)-0833, 2021).", "The isomer shift is against EuF₃, from the density at the nucleus by a straight line that is fitted to the measured shifts of 26 sites. It spreads the shifts of Eu(II) about half as widely again as they are measured. For Eu(III) it has held only in oxides and a fluoride. Beside Cl and Br, r²SCAN left that ion partly divalent, and its shift 4 mm/s too low. We haven't compared this nucleus's calculated couplings with measured ones.", "Spin–orbit coupling is left out, which can move the gradients at and beside Eu. In our tests it moved some heavy elements' by next to nothing, and Bi's in Bi₂Se₃ by over half.", "The gradients are those of the magnetic state, whose order, uneven filling of the orbitals or slight distortion can give a site a gradient or an asymmetry that the structure's symmetry forbids.", "The remaining notes are on the crystal's structure and ground state.", "r²SCAN can make the volume of a compound of divalent Eu 5% too small.", "r²SCAN puts europium's filled 4f states too high, so the real gap may be much wider than r²SCAN's.", "r²SCAN+rVV10 can choose the wrong magnetic order, or give one to a crystal that really has none."], "caution": "The crystal's structure or ground state is in some doubt; see the notes after the results.", "structure": {"cell": {"a": 9.391, "b": 8.35, "c": 8.78, "beta": 104.39}, "sites": [["Cs", "4e", 0.0907, 0.0735, 0.2234], ["Eu", "4e", 0.4388, 0.7199, 0.464], ["As", "4e", 0.2868, 0.0481, 0.6508], ["S", "4e", 0.1819, 0.6893, 0.0771], ["S", "4e", 0.2657, 0.0805, 0.898], ["S", "4e", 0.4697, 0.0219, 0.2845]], "relaxed_in": "r²SCAN+rVV10", "starting_structure": "a measured one from the Crystallography Open Database"}, "values": {"sites": {"Eu": {"isomer_shift_mm_per_s": -12.2, "quadrupole_coupling_mm_per_s": 11.33, "Vzz_1e21_V_per_m2": 9.02, "asymmetry": 0.63, "Vzz_axis": "at 85° to its shortest bond (to S)"}}}, "ground_state": {"method": "r²SCAN+rVV10", "program": "dft", "energy_above_hull_meV_per_atom": 12, "magnetic_order": "ferromagnetic", "kind_of_order_is_decided_in_this_method": false}, "notes_on_the_results": {"notes": ["No hyperfine field is given, since in our tests at Eu and Gd its contact part was 3 to 8 times the whole measured field.", "The remaining notes are on the crystal's structure and ground state.", "The magnetic order is undecided, since the lowest states are too close to rank with confidence."]}, "run_times": {"this_property": ["r²SCAN+rVV10 single point with electric field gradients (24 atoms, 60 k-points, spin-polarised): 68 s on 16 vCPUs (AMD EPYC)."]}}